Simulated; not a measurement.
{"formula": "EuYSi2O7", "space_group": "C2", "property": "band gap", "method": {"name": "HSE06, without phonons or spin–orbit coupling", "program": "dft", "known_error": "We have no test on trivalent europium, whose empty 4f level may set the gap, and in our tests on three chalcogenides of divalent europium, whose gaps start from 4f levels, HSE06 was 1 to 1.5 eV narrower than the measured gap."}, "notes": ["HSE06 with spin–orbit coupling isn't set up here for magnets.", "Spin–orbit coupling, which is left out, splits a partly filled f shell, and may change this gap markedly.", "Coordinates of k are in the reciprocal axes of the conventional cell.", "The remaining notes are on the crystal's structure and ground state.", "r²SCAN puts Eu's filled 4f levels too high, which narrows the gap of a compound of divalent Eu or closes it, and its volume can be 5% too small. It also binds trivalent Eu too weakly, by about 0.6 eV for each Eu atom beyond its usual error, in our test against measurement.", "r²SCAN can choose the wrong magnetic order, or give one to a crystal that really has none."], "caution": "The crystal's structure or ground state is in some doubt; see the notes after the results.", "structure": {"cell": {"a": 6.958, "b": 9.121, "c": 4.717, "beta": 101.81}, "sites": [["Eu", "2a", 0, 0, 0], ["Y", "2a", 0, 0.6129, 0], ["Si", "4c", 0.2153, 0.3034, 0.4125], ["O", "2b", 0, 0.2898, 0.5], ["O", "4c", 0.1229, 0.8044, 0.286], ["O", "4c", 0.226, 0.4528, 0.2265], ["O", "4c", 0.242, 0.1588, 0.2204]], "relaxed_in": "r²SCAN", "starting_structure": "a calculated one from the Alexandria database"}, "values": {"band_gap_eV": 3.45, "gap_type": "direct", "valence_top_at": "zone-boundary point k = (0, 0, 0.5)", "conduction_bottom_at": "zone-boundary point k = (0, 0, 0.5)", "least_direct_gap_eV": 3.45, "band_gap_with_spin_orbit_eV": null}, "ground_state": {"method": "r²SCAN", "program": "dft", "energy_above_hull_meV_per_atom": 10, "band_gap_eV": 0.62, "magnetic_order": "ferromagnetic", "kind_of_order_is_decided_in_this_method": false}, "notes_on_the_results": {"notes": ["Both edges belong to the majority spin.", "The remaining notes are on the crystal's structure and ground state.", "Its Eu has a moment of about 6 μB, which marks it as trivalent, or nearly so. The real trivalent ion has no moment in its ground state, since its orbital moment, which is left out here, cancels its spin. r²SCAN also puts its one empty majority-spin 4f level at or just above the Fermi level, which closes any real gap or makes it far too narrow.", "The magnetic order is undecided, since the lowest states are too close to rank with confidence.", "The gap depends on the order: in r²SCAN and on the same k-points, another state, with opposed spins and no net moment, has a gap that is 0.05 eV wider."]}, "run_times": {"this_property": ["HSE06 single point with band energies (11 atoms, 54 k-points, bands at 8 k-points, spin-polarised): 47 s on 16 vCPUs (Intel Xeon)."]}}